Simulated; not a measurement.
{"formula": "CsTaN2", "space_group": "I-42d", "property": "electric field gradients and quadrupole couplings", "method": {"name": "r²SCAN", "program": "dft", "known_error": "In our tests on 74 crystals, 83 quadrupole couplings of various elements lay typically 10% from the measured ones, and within 25% four times in five, though small ones can be far off."}, "notes": ["The gradients are for atoms at rest. Vzz is the tensor's principal value of largest size. A coupling is the size of eQVzz/h, for the isotope's tabulated quadrupole moment Q (Stone, IAEA, INDC(NDS)-0833, 2021).", "Spin–orbit coupling is left out, which can move the gradients at and beside Ta. In our tests it moved some heavy elements' by next to nothing, and Bi's in Bi₂Se₃ by over half.", "The remaining notes are on the crystal's structure and ground state.", "The gap in r²SCAN is typically 20 to 30% too narrow, by our tests."], "structure": {"cell": {"a": 6.212, "c": 8.834}, "sites": [["Cs", "4a", 0, 0, 0], ["Ta", "4b", 0, 0, 0.5], ["N", "8d", 0.4514, 0.25, 0.125]], "relaxed_in": "r²SCAN", "starting_structure": "a calculated one from the Materials Project"}, "values": {"sites": {"Cs": {"Vzz_1e21_V_per_m2": 1.58, "asymmetry": 0.0, "isotope": "133Cs", "quadrupole_coupling_size_MHz": 0.131, "highest_NQR_line_MHz": 0.028}, "Ta": {"Vzz_1e21_V_per_m2": 2.14, "asymmetry": 0.0, "isotope": "181Ta", "quadrupole_coupling_size_MHz": 164, "highest_NQR_line_MHz": 35.1}, "N": {"Vzz_1e21_V_per_m2": -2.16, "asymmetry": 0.12, "Vzz_axis": "towards a neighbouring Ta", "isotope": "14N", "quadrupole_coupling_size_MHz": 1.07, "highest_NQR_line_MHz": 0.832}}}, "ground_state": {"method": "r²SCAN", "program": "dft", "energy_above_hull_meV_per_atom": 0, "magnetic_order": "none"}, "notes_on_the_results": {"notes": ["Among the atoms of N, Vzz lies along 4 different directions.", "By Löwdin's projections, N's p orbital along the axis of Vzz holds 1.39 electrons, and the two across it 1.41 each on average. These counts move charge from anions to cations, so they compare only between sites with like neighbours, and to about 0.03 electron. In our tests an imbalance of under 0.2 electron followed the gradient poorly."]}, "run_times": {"this_property": ["r²SCAN single point with electric field gradients (8 atoms, 6×6×6 k-mesh): 15 s on 4 vCPUs (Intel Xeon).", "r²SCAN single point (8 atoms, 6×6×6 k-mesh): 17 s on 4 vCPUs (Intel Xeon).", "Together these used 2.1 vCPU-minutes."]}}